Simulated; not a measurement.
{"formula": "SrB2O4", "space_group": "Pbcn", "property": "electric field gradients and quadrupole couplings", "method": {"name": "r²SCAN", "program": "dft", "known_error": "In our tests on 74 crystals, 83 quadrupole couplings of various elements lay typically 10% from the measured ones, and within 25% four times in five, though small ones can be far off."}, "notes": ["The gradients are for atoms at rest. Vzz is the tensor's principal value of largest size. A coupling is the size of eQVzz/h, for the isotope's tabulated quadrupole moment Q (Stone, IAEA, INDC(NDS)-0833, 2021). A site's number counts its element's sites in the structure's order.", "The remaining notes are on the crystal's structure and ground state.", "A real form can lie above another if it is made at high pressure or temperature. DFT can also misrank two forms, as r²SCAN puts rutile above anatase, and hcp Co above bcc.", "The gap in r²SCAN is typically 20 to 30% too narrow, by our tests."], "values": {"sites": {"Sr": {"Vzz_1e21_V_per_m2": 1.71, "asymmetry": 0.58, "isotope": "87Sr", "quadrupole_coupling_size_MHz": 12.6, "highest_NQR_line_MHz": 2.04}, "B": {"Vzz_1e21_V_per_m2": 2.54, "asymmetry": 0.54, "Vzz_axis": "at 90° to its shortest bond (to O)", "isotope": "11B", "quadrupole_coupling_size_MHz": 2.5, "highest_NQR_line_MHz": 1.31}, "O1": {"Vzz_1e21_V_per_m2": -6.51, "asymmetry": 0.36, "isotope": "17O", "quadrupole_coupling_size_MHz": 4.03, "highest_NQR_line_MHz": 1.18}, "O2": {"Vzz_1e21_V_per_m2": 8.84, "asymmetry": 0.58, "isotope": "17O", "quadrupole_coupling_size_MHz": 5.47, "highest_NQR_line_MHz": 1.55}}}, "structure": {"cell": {"a": 12.033, "b": 4.343, "c": 6.583}, "sites": [["Sr", "4c", 0, 0.2383, 0.25], ["B", "8d", 0.1943, 0.3307, 0.6261], ["O", "8d", 0.0909, 0.2364, 0.5944], ["O", "8d", 0.2112, 0.3502, 0.147]], "relaxed_in": "r²SCAN", "starting_structure": "a measured one from the Crystallography Open Database"}, "ground_state": {"method": "r²SCAN", "program": "dft", "energy_above_hull_meV_per_atom": 7, "magnetic_order": "none"}, "notes_on_the_results": {"notes": ["By Löwdin's projections, B's p orbital along the axis of Vzz holds 0.52 electrons, and the two across it 0.62 each on average. These counts move charge from anions to cations, so they compare only between sites with like neighbours, and to about 0.03 electron. So small an imbalance says little about the gradient.", "The remaining notes are on the crystal's structure and ground state.", "The crystal lies 7 meV per atom above another structure of this formula, one built by analogy with a form of SrB₂S₄, in space group P2_1/c."]}, "run_times": {"this_property": ["r²SCAN single point with electric field gradients (28 atoms, 126 k-points): 8 s on 16 vCPUs (AMD EPYC).", "r²SCAN single point (28 atoms, 126 k-points): 5 s on 16 vCPUs (AMD EPYC).", "Together these used 3.5 vCPU-minutes."]}}